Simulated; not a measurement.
{"title": "First ligand exchange, on hydroxylated monoclinic HfO₂(-111), with 2.3 terminal OH and 2.3 bridging OH per nm²: InMe₃ binds at O–H and loses Me as CH₄", "sort": "first ligand exchange", "process": "Steps of this sort occur in a precursor's half-cycle of atomic layer deposition. These molecules and this surface are one of many combinations that were calculated for comparison, and need not be a working process.", "equation": "O–H* + InMe₃ → O–InMe₂* + CH₄", "notation": "A star marks what is bound to the surface. Me is methyl.", "surface": "hydroxylated monoclinic HfO₂(-111), with 2.3 terminal OH and 2.3 bridging OH per nm²", "molecules": ["InMe₃, trimethylindium (TMIn)", "CH₄, methane"], "series": [{"series": "on several surfaces: InMe₃ binds at X–H and loses Me as CH₄", "what_changes": "the surface", "here": "hydroxylated monoclinic HfO₂(-111), with 2.3 terminal OH and 2.3 bridging OH per nm²"}, {"series": "on hydroxylated monoclinic HfO₂(-111), with 2.3 terminal OH and 2.3 bridging OH per nm²: MMe₃ binds at O–H and loses Me as CH₄", "what_changes": "the central atom M", "here": "In"}, {"series": "on hydroxylated monoclinic HfO₂(-111), with 2.3 terminal OH and 2.3 bridging OH per nm²: InL₃ binds at O–H and loses L as HL", "what_changes": "the ligand L", "here": "Me"}, {"series": "on hydroxylated monoclinic HfO₂(-111), with 2.3 terminal OH and 2.3 bridging OH per nm²: a precursor of In binds at O–H and loses Me as CH₄", "what_changes": "the rest of the precursor", "here": "InMe₃"}, {"series": "on hydroxylated monoclinic HfO₂(-111), with 2.3 terminal OH and 2.3 bridging OH per nm²: InMe₃ loses one Me after another, the first as it arrives from the gas", "what_changes": "the number of ligands already lost", "here": 0}], "method": {"slab": "The slab was cut from the bulk crystal, with 3 trilayers, of which the lowest is held. Water was split on it, at places that were sought with the learned potential PET-MAD and ranked in r²SCAN+rVV10. Its back has the same ending, which is held too. The cell has r²SCAN+rVV10's own lattice constants. A terminal OH can lean over to bridge two Hf at almost no change of energy, so an adsorbate can move it. On the like face of ZrO₂ every OH is bridging. For this record DFT relaxed all but the 45 held atoms of the slab's 126 (Hf₃₆H₁₂O₇₈), in a periodic cell of 11.87 by 12.09 Å at 114° (1.31 nm²) that is 27.5 Å high.", "dft": "Plane-wave PAW DFT in our DFT code, with a cutoff of 540 eV (around which the plane waves fade out), the Γ point alone, Gaussian smearing of 0.01 eV and a dipole correction. Each gas is one molecule in a box, at the same cutoff. Structures were converged on r²SCAN+rVV10's own forces, to 0.03 eV/Å unless a doubt says otherwise, by our optimiser, in which a learned potential only chooses the next point. Each energy is then a single point with a search for lower electronic states, magnetic ones included. The values in HSE06-D3(BJ), rev-vdW-DF2, RPBE and ωB97M-V are such single points on r²SCAN+rVV10's structures, and not those methods' own minima or saddles. RPBE has no dispersion term, so can put a state that dispersion binds, as it does a large adsorbed molecule, far too high.", "search": "Paths were searched with the potential PET-MAD (PET-MAD-S 1.6, learned from r²SCAN without spin), with D3(BJ) added. From 26 choices of reacting atoms it relaxed 280 poses with the bonds half made, tried to climb from 33 of them to saddles, and drove the bonds from 20 other starts, and found 48 paths, repeats included. The choices were of these sorts: at an OH bonded to one Hf, with that group's own hydrogen; at an OH bonded to two Hf, with that group's own hydrogen; at an OH bonded to two Hf, with the proton of a neighbour, an OH bonded to one Hf; at an OH bonded to one Hf, with the proton of a neighbour, an OH bonded to two Hf; at an O atom bonded to three Hf, with the proton of a neighbour, an OH bonded to two Hf; at an O atom bonded to three Hf, with the proton of a neighbour, an OH bonded to one Hf; at an OH bonded to one Hf, with that group's own hydrogen, from a start that also touches an O atom bonded to three Hf; at an OH bonded to two Hf, with that group's own hydrogen, from a start that also touches an OH bonded to one Hf; and 2 more. A second learned potential made 192 further searches for saddles and relaxed 200 poses of the adsorbed gas. The path that is given began as the second potential's proposal. 9 of the lowest paths were then tried in DFT. The record gives one that runs downhill from the gas if there is one, and otherwise the lowest, preferring those without side reactions. Each saddle has a negative curvature in DFT, and was followed down on both sides. A lower path, or another reaction altogether, may exist. Any barrier between the gas and the path's start wasn't searched for in DFT.", "zero_point_terms": "They are harmonic, from the vibrations of 17 atoms at and around the reacting bonds, with all the others held. Each is for r²SCAN+rVV10's own states, and needn't suit a method whose value is between others.", "warnings": "The optimiser's points go through the program's interface for dynamics, which can warn of a trajectory's energy whenever the search jumps to an unrelated structure. A real change of electronic state at a given structure shows against its single point, and is then listed as a doubt."}, "known_errors": ["This sort of step missed our check against measurements. Against 4 measured apparent activation energies, of silanes with silica's OH and of water with Al–CH₃, with zero-point terms added, r²SCAN+rVV10 was off by 0.27 eV on average (31% of their mean size), and too low in 2. On the same structures the error was 0.26 eV (30%) in HSE06-D3(BJ), 0.28 eV (33%) in rev-vdW-DF2, 0.48 eV (56%) in RPBE. Of 5 differences over 0.3 eV between those cases, r²SCAN+rVV10 had the right sign in 3, and was off by 0.45 eV (55%) on average. One reference was measured in supercritical CO₂, and one is our slope through two measured rates. No barrier of a metal precursor, or on a nitride, was checked. As a rough test of energies, one molecule's ligand exchanges in r²SCAN+rVV10 released this share of a whole cycle's measured heat, which includes the film's condensation: 72% for Al₂O₃.", "In 97 random steps of this kind, searched with one potential, a second search with twice the tries found a path more than 0.1 eV lower, or one with no barrier, in 16, where barriers averaged 0.9 eV. Three slower ones hadn't ended, and neither search can find a mechanism that wasn't among its routes.", "On our structures, mostly of non-metals, VASP's single points repeated 133 of r²SCAN+rVV10's barriers to 0.008 eV on average (1% of their mean size), and 159 reaction energies to 0.012 eV (1%). A finer k-mesh moved such values by under 0.01 eV on average (under 1%), and by 0.17 eV at most.", "Energies are electronic ones, extrapolated to no smearing, with no zero-point, thermal or entropy terms and no spin–orbit coupling. They hold for this slab and coverage, and the slab's size wasn't varied for this case."], "reacting_bonds": {"site_and_mechanism": "at an OH bonded to two Hf, with that group's own hydrogen", "bonds_to_form": ["H118–C128", "In127–O115"], "bonds_to_break": ["O115–H118", "In127–C128"]}, "outcome": "Two saddles were found on the path.", "values": [{"quantity": "barrier", "definition": "The energy of saddle 2 less that of the adsorbed complex. It's the path's largest rise from a minimum to a later saddle. The path itself starts 0.08 eV above the latter, and no barrier between those two was calculated.", "eV": {"r²SCAN+rVV10": 0.69, "HSE06-D3(BJ)": 0.73, "rev-vdW-DF2": 0.66, "RPBE": 0.77, "ωB97M-V": 0.85}, "agreement": "The slab's 4 methods with dispersion span 0.19 eV, or 28% of r²SCAN+rVV10's value.", "zero_point_term_to_add_eV": {"r²SCAN+rVV10": -0.13}}, {"quantity": "saddle's energy from the gas", "definition": "The energy of saddle 2 less that of the reactants apart. It's negative where the saddle lies below the gas's level.", "eV": {"r²SCAN+rVV10": -0.74, "HSE06-D3(BJ)": -0.69, "rev-vdW-DF2": -0.32, "RPBE": 1.1, "ωB97M-V": -0.56}, "agreement": "The slab's 4 methods with dispersion agree on the sign, and span 0.42 eV, or 57% of r²SCAN+rVV10's value. RPBE, without dispersion, has the opposite sign to r²SCAN+rVV10.", "zero_point_term_to_add_eV": {"r²SCAN+rVV10": -0.05}}, {"quantity": "reverse barrier", "definition": "The energy of saddle 2 less that of the path's end. It's the largest such rise on the way back from the path's end.", "eV": {"r²SCAN+rVV10": 1.39, "HSE06-D3(BJ)": 1.37, "rev-vdW-DF2": 1.44, "RPBE": 1.76, "ωB97M-V": 1.52}, "agreement": "The slab's 4 methods with dispersion span 0.15 eV, or 11% of r²SCAN+rVV10's value.", "zero_point_term_to_add_eV": {"r²SCAN+rVV10": -0.11}}, {"quantity": "largest rise", "definition": "Each method's own largest rise from one state to a later one, between the reactants and the products, among the states that it calculated. In r²SCAN+rVV10 it's from the adsorbed complex to saddle 2.", "eV": {"r²SCAN+rVV10": 0.69, "HSE06-D3(BJ)": 0.73, "rev-vdW-DF2": 0.66, "RPBE": 1.1, "ωB97M-V": 0.85}, "agreement": "The slab's 4 methods with dispersion span 0.19 eV, or 28% of r²SCAN+rVV10's value.", "zero_point_term_to_add_eV": {"r²SCAN+rVV10": -0.13}}, {"quantity": "adsorption energy", "definition": "The energy of the adsorbed complex less that of the reactants apart. It's negative where the gas binds, before it reacts. Only places near the reacting sites were searched.", "eV": {"r²SCAN+rVV10": -1.43, "HSE06-D3(BJ)": -1.42, "rev-vdW-DF2": -0.98, "RPBE": 0.33, "ωB97M-V": -1.42}, "agreement": "The slab's 4 methods with dispersion agree on the sign, and span 0.45 eV, or 31% of r²SCAN+rVV10's value. RPBE, without dispersion, has the opposite sign to r²SCAN+rVV10.", "zero_point_term_to_add_eV": {"r²SCAN+rVV10": 0.08}}, {"quantity": "reaction energy", "definition": "The energy of the products apart less that of the reactants apart. It's negative where the step releases energy. The surface after was relaxed from this path's end, and may not be in its lowest form.", "eV": {"r²SCAN+rVV10": -1.84, "HSE06-D3(BJ)": -1.76, "rev-vdW-DF2": -1.57, "RPBE": -0.88, "ωB97M-V": -1.77}, "agreement": "The slab's 4 methods with dispersion agree on the sign, and span 0.27 eV, or 15% of r²SCAN+rVV10's value. RPBE, without dispersion, has the same sign as r²SCAN+rVV10.", "zero_point_term_to_add_eV": {"r²SCAN+rVV10": 0.01}}, {"quantity": "reaction energy to the lowest product found", "definition": "The same equation's energy, to the lowest product of a separate search over sites and conformers, which a learned potential proposed and DFT relaxed. No path to that product was calculated. This case's series take this value. Its route or site, before it relaxed: at an OH bonded to two Hf, with that group's own hydrogen. In it O115 is bonded to Hf92, Hf108 and In127; In127 is bonded to O115, C136, C128 and O121.", "eV": {"r²SCAN+rVV10": -2.25, "HSE06-D3(BJ)": -2.24, "rev-vdW-DF2": -1.98, "RPBE": -1.37, "ωB97M-V": -2.19}, "agreement": "The slab's 4 methods with dispersion agree on the sign, and span 0.27 eV, or 12% of r²SCAN+rVV10's value. RPBE, without dispersion, has the same sign as r²SCAN+rVV10."}, {"quantity": "reaction energy before anything leaves", "definition": "The energy of the path's end less that of the reactants apart.", "eV": {"r²SCAN+rVV10": -2.14, "HSE06-D3(BJ)": -2.05, "rev-vdW-DF2": -1.76, "RPBE": -0.66, "ωB97M-V": -2.08}, "agreement": "The slab's 4 methods with dispersion agree on the sign, and span 0.38 eV, or 18% of r²SCAN+rVV10's value. RPBE, without dispersion, has the same sign as r²SCAN+rVV10.", "zero_point_term_to_add_eV": {"r²SCAN+rVV10": 0.06}}, {"quantity": "desorption energy of what leaves", "definition": "The energy of the products apart less that of the path's end. It includes the surface's relaxation afterwards, and no barrier to it was searched for.", "eV": {"r²SCAN+rVV10": 0.3, "HSE06-D3(BJ)": 0.29, "rev-vdW-DF2": 0.2, "RPBE": -0.22, "ωB97M-V": 0.3}, "agreement": "The slab's 4 methods with dispersion agree on the sign, and span 0.10 eV, or 33% of r²SCAN+rVV10's value. RPBE, without dispersion, has the opposite sign to r²SCAN+rVV10.", "zero_point_term_to_add_eV": {"r²SCAN+rVV10": -0.05}}], "rate_constants": {"about": "log₁₀ of rates in s⁻¹ over one saddle at one site, by harmonic transition-state theory. Each takes its method's energies, and r²SCAN+rVV10's quantum vibrations of the atoms that the zero-point terms cover, with those under 50 cm⁻¹ raised to that. The spread is that of the methods with dispersion. It isn't the whole error, since tunnelling, other paths, anharmonic motion and the other atoms' entropy are left out. None is given where a barrier is too low for the theory, or from a molecule that the method binds by under 3kT. They haven't been checked against measurements, and aren't rates of growth or etching.", "tables": [{"of": "From the gas over saddle 2. It's for a free site and an ideal gas at 1 Torr, and holds while adsorbed molecules mostly desorb again. None is given where they would mostly fill the site.", "rates": [{"celsius": 100, "log10_per_second": {"r²SCAN+rVV10": null, "HSE06-D3(BJ)": null, "rev-vdW-DF2": 3.3, "RPBE": -15.9, "ωB97M-V": null}}, {"celsius": 200, "log10_per_second": {"r²SCAN+rVV10": null, "HSE06-D3(BJ)": null, "rev-vdW-DF2": 2.3, "RPBE": -12.8, "ωB97M-V": null}}, {"celsius": 300, "log10_per_second": {"r²SCAN+rVV10": null, "HSE06-D3(BJ)": null, "rev-vdW-DF2": 1.7, "RPBE": -10.8, "ωB97M-V": 3.8}}, {"celsius": 400, "log10_per_second": {"r²SCAN+rVV10": 4.5, "HSE06-D3(BJ)": 4.1, "rev-vdW-DF2": 1.3, "RPBE": -9.3, "ωB97M-V": 3.1}, "spread_in_decades": 3.2}]}, {"of": "From the adsorbed complex over saddle 2. The molecule can desorb instead, so this doesn't rank gases by how readily they react.", "rates": [{"celsius": 100, "log10_per_second": {"r²SCAN+rVV10": 5.2, "HSE06-D3(BJ)": 4.6, "rev-vdW-DF2": 5.6, "RPBE": null, "ωB97M-V": 3.0}, "spread_in_decades": 2.6}, {"celsius": 200, "log10_per_second": {"r²SCAN+rVV10": 6.9, "HSE06-D3(BJ)": 6.4, "rev-vdW-DF2": 7.2, "RPBE": null, "ωB97M-V": 5.1}, "spread_in_decades": 2.1}, {"celsius": 300, "log10_per_second": {"r²SCAN+rVV10": 8.0, "HSE06-D3(BJ)": 7.6, "rev-vdW-DF2": 8.3, "RPBE": null, "ωB97M-V": 6.6}, "spread_in_decades": 1.7}, {"celsius": 400, "log10_per_second": {"r²SCAN+rVV10": 8.8, "HSE06-D3(BJ)": 8.5, "rev-vdW-DF2": 9.0, "RPBE": null, "ωB97M-V": 7.6}, "spread_in_decades": 1.4}]}, {"of": "Backwards from the path's end over saddle 2. The molecule can desorb instead, so this doesn't rank gases by how readily they react.", "rates": [{"celsius": 100, "log10_per_second": {"r²SCAN+rVV10": -6.3, "HSE06-D3(BJ)": -6.0, "rev-vdW-DF2": -7.0, "RPBE": null, "ωB97M-V": -8.0}, "spread_in_decades": 2.0}, {"celsius": 200, "log10_per_second": {"r²SCAN+rVV10": -2.7, "HSE06-D3(BJ)": -2.4, "rev-vdW-DF2": -3.2, "RPBE": null, "ωB97M-V": -4.0}, "spread_in_decades": 1.6}, {"celsius": 300, "log10_per_second": {"r²SCAN+rVV10": -0.4, "HSE06-D3(BJ)": -0.1, "rev-vdW-DF2": null, "RPBE": null, "ωB97M-V": -1.4}}, {"celsius": 400, "log10_per_second": {"r²SCAN+rVV10": 1.3, "HSE06-D3(BJ)": 1.5, "rev-vdW-DF2": null, "RPBE": null, "ωB97M-V": 0.4}}]}]}, "notes": ["Where two minima follow each other on the path, the saddle between them wasn't located. They can differ in conformation or in bonding."], "states": {"about": "All of these are r²SCAN+rVV10's, unless a key names another method. An atom's number is its place in the cell, and a bonded neighbour is any atom within about 1.3 times the sum of the covalent radii, which at a saddle can be a mere contact. Energies count from the surface before the step, with any arriving gas far away. An imaginary wavenumber is from DFT's curvature along a direction that the optimiser's model gave, so its size is a lower limit. Stiff vibrations are the harmonic ones above 1300 cm⁻¹, of the atoms around the reacting bonds alone. A slab's gap and edges are those of the whole thin slab at its k-points, surface states and underside included, so they aren't the material's own. Where a molecule has no bound empty level, its LUMO is a state of its box. The dipole is the whole cell's, and is positive where its positive end is on top.", "in_order": [{"state": "the surface before the step", "is": "a minimum", "lengths_Å": {"O115–H118": 0.99}, "stiff_vibrations_per_cm": [3171], "bonded_neighbours_Å": {"O115": "H118 0.99, Hf108 2.12, Hf92 2.17", "H118": "O115 0.99"}, "bader_charges_e": {"O115": -1.32, "H118": 0.63}, "gap_eV": {"r²SCAN+rVV10": 4.86, "HSE06-D3(BJ)": 5.98}, "band_edges_from_the_vacuum_eV": {"r²SCAN+rVV10": {"highest_filled": -7.01, "lowest_empty": -2.15}, "HSE06-D3(BJ)": {"highest_filled": -7.74, "lowest_empty": -1.76}}, "dipole_e_Å": 0.01}, {"state": "the arriving gas", "is": "a molecule of InC₃H₉", "lengths_Å": {"In127–C128": 2.17}, "bonded_neighbours_Å": {"In127": "C128 2.17, C132 2.17, C136 2.17", "C128": "H131 1.09, H130 1.09, H129 1.09, In127 2.17"}, "bader_charges_e": {"In127": 1.23, "C128": -0.38}, "homo_lumo_gap_eV": {"r²SCAN+rVV10": 4.75, "HSE06-D3(BJ)": 5.39}}, {"state": "the adsorbed complex", "is": "a minimum off the path, the lowest that was found with the gas whole, which may lie at another site", "energy_eV": -1.43, "lengths_Å": {"In127–C128": 2.18, "In127–O122": 2.24, "C132–Hf106": 2.52}, "bonded_neighbours_Å": {"Hf106": "O94 2.05, O84 2.10, O117 2.17, O86 2.18, O111 2.19, O112 2.23, H134 2.28, C132 2.52", "O122": "H125 0.96, Hf98 2.11, In127 2.24", "In127": "C136 2.16, C128 2.18, C132 2.32, O122 2.24", "C128": "H129 1.09, H130 1.09, H131 1.09, In127 2.18", "C132": "H133 1.09, H135 1.10, H134 1.10, In127 2.32, Hf106 2.52"}, "bader_charges_e": {"Hf106": 2.71, "O122": -1.27, "In127": 1.44, "C128": -0.38, "C132": -0.53, "sum over the atoms from the gas": 0.05}, "gap_eV": {"r²SCAN+rVV10": 3.8, "HSE06-D3(BJ)": 4.69}, "dipole_e_Å": 0.06, "other_bonds_since_the_reactants": "Hf106–C132, Hf106–H134 and O122–In127 formed"}, {"state": "the path's start", "is": "a minimum", "energy_eV": -1.35, "lengths_Å": {"H118–C128": 3.31, "In127–O115": 2.27, "O115–H118": 1.03, "In127–C128": 2.28}, "other_bonds_since_the_reactants": "Hf108–C128 formed"}, {"state": "saddle 1", "is": "a saddle", "energy_eV": -1.0, "lengths_Å": {"H118–C128": 3.12, "In127–O115": 2.19, "O115–H118": 1.03, "In127–C128": 2.61}, "angles_deg": {"O115–H118–C128": 71, "In127–C128–H118": 55, "H118–O115–In127": 108, "C128–In127–O115": 75}, "imaginary_wavenumber_per_cm": 60, "bonded_neighbours_Å": {"O115": "H118 1.03, Hf92 2.13, Hf108 2.26, In127 2.19", "H118": "O115 1.03", "In127": "C132 2.15, C136 2.15, C128 2.61, O115 2.19", "C128": "H131 1.10, H130 1.10, H129 1.11, Hf108 2.41, In127 2.61"}, "bader_charges_e": {"O115": -1.34, "H118": 0.65, "In127": 1.45, "C128": -0.53}, "gap_eV": {"r²SCAN+rVV10": 4.21, "HSE06-D3(BJ)": 5.12}, "dipole_e_Å": 0.31, "other_bonds_since_the_reactants": "Hf108–C128 formed"}, {"state": "intermediate 1", "is": "a minimum", "energy_eV": -1.4, "lengths_Å": {"H118–C128": 3.03, "In127–O115": 2.28, "O115–H118": 1.01, "In127–C128": 3.54}, "other_bonds_since_the_reactants": "Hf108–C128 and O122–In127 formed"}, {"state": "intermediate 2", "is": "a minimum", "energy_eV": -1.43, "lengths_Å": {"H118–C128": 3.0, "In127–O115": 2.63, "O115–H118": 0.99, "In127–C128": 3.9}, "other_bonds_since_the_reactants": "O104–In127, Hf108–C128 and O122–In127 formed"}, {"state": "saddle 2", "is": "a saddle", "energy_eV": -0.74, "lengths_Å": {"H118–C128": 1.51, "In127–O115": 2.47, "O115–H118": 1.13, "In127–C128": 3.78}, "angles_deg": {"O115–H118–C128": 166, "In127–C128–H118": 40, "H118–O115–In127": 95, "C128–In127–O115": 43}, "imaginary_wavenumber_per_cm": 750, "bonded_neighbours_Å": {"O115": "H118 1.13, Hf92 2.05, Hf108 2.30, In127 2.47", "H118": "O115 1.13, Hf108 2.10", "In127": "C132 2.15, C136 2.16, O104 2.30, O122 2.33, O115 2.47", "C128": "H131 1.09, H129 1.10, H130 1.10, Hf108 2.41"}, "bader_charges_e": {"O115": -1.32, "H118": 0.51, "In127": 1.47, "C128": -0.48}, "gap_eV": {"r²SCAN+rVV10": 4.21, "HSE06-D3(BJ)": 5.16}, "dipole_e_Å": 0.13, "other_bonds_since_the_reactants": "O104–In127, Hf108–C128 and O122–In127 formed"}, {"state": "the path's end", "is": "a minimum", "energy_eV": -2.14, "lengths_Å": {"H118–C128": 1.09, "In127–O115": 2.16, "O115–H118": 2.72, "In127–C128": 3.6}, "bonded_neighbours_Å": {"O115": "Hf92 2.06, Hf108 2.09, In127 2.16", "H118": "C128 1.09", "In127": "C132 2.15, C136 2.17, O115 2.16, O122 2.24", "C128": "H131 1.09, H129 1.09, H118 1.09, H130 1.09"}, "bader_charges_e": {"O115": -1.31, "H118": 0.03, "In127": 1.49, "C128": -0.01}, "gap_eV": {"r²SCAN+rVV10": 4.54, "HSE06-D3(BJ)": 5.42}, "dipole_e_Å": 0.31, "other_bonds_since_the_reactants": "O122–In127 formed"}, {"state": "the surface after the step", "is": "a minimum", "lengths_Å": {"In127–O115": 2.17}, "bonded_neighbours_Å": {"O115": "Hf92 2.07, Hf108 2.08, In127 2.17", "In127": "C132 2.15, C136 2.16, O115 2.17, O122 2.24"}, "bader_charges_e": {"O115": -1.32, "In127": 1.48}, "gap_eV": {"r²SCAN+rVV10": 4.57, "HSE06-D3(BJ)": 5.45}, "band_edges_from_the_vacuum_eV": {"r²SCAN+rVV10": {"highest_filled": -6.38, "lowest_empty": -1.81}, "HSE06-D3(BJ)": {"highest_filled": -6.92, "lowest_empty": -1.48}}, "dipole_e_Å": 0.27, "other_bonds_since_the_reactants": "O122–In127 formed"}, {"state": "the leaving gas", "is": "a molecule of CH₄", "lengths_Å": {"H118–C128": 1.09}, "bonded_neighbours_Å": {"H118": "C128 1.09", "C128": "H131 1.09, H130 1.09, H118 1.09, H129 1.09"}, "bader_charges_e": {"H118": -0.01, "C128": 0.02}, "homo_lumo_gap_eV": {"r²SCAN+rVV10": 9.74, "HSE06-D3(BJ)": 10.18}}]}, "structures": {"about": "Positions in Å of the reacting groups and the atoms that hold them, with the vacuum along +z. The slab is periodic in its plane, so two bonded atoms may be printed a cell apart. The minima and saddles are r²SCAN+rVV10's.", "the path's start": "Hf92 7.75 5.35 14.47; O104 6.52 3.77 14.99; Hf108 4.96 7.18 15.14; O115 6.78 6.35 16.12; H118 7.30 7.16 16.47; O122 7.33 1.34 16.73; In127 5.74 5.54 17.97; C128 4.23 7.23 17.72; H129 3.84 6.98 18.72; H130 3.31 7.29 17.13; H131 4.62 8.24 17.83; C132 7.28 6.20 19.33; H133 7.27 7.29 19.40; H134 8.26 5.90 18.95; H135 7.16 5.78 20.33; C136 4.93 3.53 17.83; H137 4.86 3.08 18.83; H138 3.91 3.51 17.42; H139 5.60 2.88 17.27", "saddle 1": "Hf92 7.78 5.37 14.41; O104 6.46 3.83 14.73; Hf108 4.96 7.18 15.20; O115 6.86 6.31 16.08; H118 7.36 7.12 16.46; O122 7.78 2.84 16.71; In127 6.11 5.13 17.77; C128 4.45 7.14 17.56; H129 4.33 6.51 18.46; H130 3.40 7.38 17.34; H131 4.90 8.06 17.93; C132 7.55 5.92 19.15; H133 7.40 7.00 19.25; H134 8.54 5.74 18.73; H135 7.49 5.46 20.13; C136 4.82 3.41 17.75; H137 4.75 3.05 18.78; H138 3.80 3.60 17.41; H139 5.29 2.60 17.19", "saddle 2": "Hf92 7.75 5.42 14.50; O104 6.53 3.75 15.09; Hf108 4.99 7.17 15.17; O115 6.78 6.13 16.16; H118 6.11 6.68 16.88; O122 7.39 1.83 16.84; In127 6.70 3.98 17.38; C128 4.94 7.33 17.58; H129 5.28 6.72 18.43; H130 3.85 7.19 17.56; H131 5.14 8.37 17.83; C132 8.52 4.47 18.42; H133 8.78 5.50 18.21; H134 9.34 3.82 18.12; H135 8.37 4.34 19.50; C136 4.68 3.60 18.02; H137 4.19 4.55 18.23; H138 4.02 2.99 17.39; H139 4.77 3.04 18.96", "the path's end": "Hf92 7.76 5.43 14.48; O104 6.46 3.82 14.64; Hf108 5.09 7.13 15.11; O115 6.65 6.14 16.06; H118 5.62 8.05 17.69; O122 7.82 2.96 16.68; In127 6.77 4.68 17.64; C128 4.78 7.62 18.23; H129 5.16 7.09 19.10; H130 4.22 6.90 17.62; H131 4.09 8.40 18.53; C132 8.29 5.53 18.90; H133 8.28 6.61 18.75; H134 9.26 5.14 18.60; H135 8.13 5.32 19.96; C136 4.89 3.70 18.12; H137 4.16 4.45 18.45; H138 4.41 3.06 17.38; H139 5.09 3.05 18.98"}, "run_times": ["search for the step's paths with the learned potential PET-MAD and D3(BJ) (139 atoms): 5,296 s on 16 vCPUs (AMD EPYC).", "first guesses at the step's saddles with the learned potential PET-MAD and D3(BJ) (139 atoms): 567 s on 16 vCPUs (AMD EPYC).", "searches for saddles and their ends with a learned potential, and not DFT, 3 runs (139 atoms): 42 to 426 s each on one shared H100.", "turning groups about their bonds, with no energies: 3 s on 4 vCPUs (AMD EPYC).", "relaxations with a learned potential, and not DFT, 2 runs (134 to 139 atoms): 38 to 66 s each on one shared H100.", "checks of the proposed structures with the learned potential PET-MAD and D3(BJ), 2 runs (139 atoms): 97 to 422 s each on 8 vCPUs (AMD EPYC, Intel Xeon).", "r²SCAN+rVV10 relaxation in our DFT code, with the learned potential PET-MAD choosing the steps, 10 runs (126 to 139 atoms): 44 to 267 s each on 16 vCPUs (AMD EPYC, Intel Xeon).", "r²SCAN+rVV10 single point in our DFT code, with a search for lower electronic states, 16 runs (126 to 139 atoms): 99 to 705 s each on 16 vCPUs (AMD EPYC, AMD EPYC 9755, Intel Xeon).", "r²SCAN+rVV10 relaxation of a molecule in our DFT code, with the learned potential PET-MAD choosing the steps, 3 runs (5 to 13 atoms): 15 to 27 s each on 8 vCPUs (AMD EPYC, Intel Xeon).", "r²SCAN+rVV10 single point of a molecule in our DFT code, with a search for lower electronic states, 3 runs (5 to 13 atoms): 17 to 28 s each on 8 vCPUs (AMD EPYC, Intel Xeon).", "r²SCAN+rVV10 search for saddles and their ends in our DFT code, with the learned potential PET-MAD choosing the steps, 3 runs (139 atoms): 741 to 2,227 s each on 16 vCPUs (AMD EPYC).", "search for the lowest product with the learned potential PET-MAD and D3(BJ) (139 atoms): 647 s on 16 vCPUs (AMD EPYC).", "rev-vdW-DF2 single point in our DFT code, with a search for lower electronic states, 2 runs (126 to 134 atoms): 54 to 81 s each on 16 vCPUs (AMD EPYC).", "RPBE single point in our DFT code, with a search for lower electronic states, 2 runs (126 to 134 atoms): 48 to 92 s each on 16 vCPUs (AMD EPYC, Intel Xeon).", "HSE06-D3(BJ) single point in our DFT code, with a search for lower electronic states (134 atoms): 1,251 s on 16 vCPUs (Intel Xeon).", "ωB97M-V single point in our DFT code, with a search for lower electronic states (134 atoms): 2,919 s on 16 vCPUs (AMD EPYC).", "rev-vdW-DF2 single point of a molecule in our DFT code, with a search for lower electronic states, 2 runs (5 to 13 atoms): 10 to 50 s each on 8 vCPUs (AMD EPYC, Intel Xeon).", "RPBE single point of a molecule in our DFT code, with a search for lower electronic states, 2 runs (5 to 13 atoms): 6 to 12 s each on 8 vCPUs (AMD EPYC).", "HSE06-D3(BJ) single point of a molecule in our DFT code, with a search for lower electronic states, 2 runs (5 to 13 atoms): 10 to 27 s each on 8 vCPUs (AMD EPYC).", "ωB97M-V single point of a molecule in our DFT code, with a search for lower electronic states, 2 runs (5 to 13 atoms): 32 to 71 s each on 8 vCPUs (AMD EPYC).", "HSE06-D3(BJ) single point in our DFT code, with a search for lower electronic states (126 atoms): 24 s on one H200.", "ωB97M-V single point in our DFT code, with a search for lower electronic states (126 atoms): 51 s on one H200.", "rev-vdW-DF2 single points on 5 structures in our DFT code, with a search for lower electronic states (139 atoms): 576 s on 16 vCPUs (AMD EPYC).", "RPBE single points on 5 structures in our DFT code, with a search for lower electronic states (139 atoms): 257 s on 16 vCPUs (AMD EPYC).", "HSE06-D3(BJ) single points on 5 structures in our DFT code, with a search for lower electronic states (139 atoms): 2,601 s on 16 vCPUs (AMD EPYC).", "ωB97M-V single points on 5 structures in our DFT code, with a search for lower electronic states (139 atoms): 21,029 s on 16 vCPUs (Intel Xeon).", "r²SCAN+rVV10 force constants by finite differences in our DFT code, 6 runs (126 to 139 atoms): 416 to 3,339 s each on 16 vCPUs (AMD EPYC, Intel Xeon).", "r²SCAN+rVV10 force constants by finite differences in our DFT code, 2 runs (5 to 13 atoms): 54 to 747 s each on 8 vCPUs (AMD EPYC, Intel Xeon)."]}